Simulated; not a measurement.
{"material": "amorphous SiO₂/largely crystalline HfO₂ with an oxide layer of 75% In and 25% Lu", "family": "dipole layers between amorphous silica and largely crystalline hafnia", "design": {"dopant": "In", "codopant": "Lu", "share": 25}, "added_cations_1e14_per_cm2": {"In": 5.44, "Lu": 1.81}, "method": "Learned potentials made this structure. NEP89 quenched the two films, and PET-MAD relaxed them, and then, with every mass set to 25 u, melted the middle of the stack at 5000 K, held it at 3200 K for 4.5 ps, cooled it to 1400 K in 9 ps and then to 100 K, and relaxed it. r²SCAN at 500 eV (PAW, Γ point, dipole correction) then relaxed it for up to 12 steps, towards 0.12 eV/Å. Atoms tagged 0 stayed where the potentials put them, and those tagged 2 moved as one body. The undoped stacks' and crystalline oxides' values were calculated beforehand in the DFT code, with the same PAW files. A threshold shift is the vacuum step of a blank, which is the same stack with a layer of HfO₂, less this stack's.", "check_against_measurements": "This method missed its check: for six elements, differences between mean shifts were 0.32 V off, where 0.25 was allowed and predicting no change gives 0.44. That supports a large change's direction, and not its size. The other quantities are unchecked. No measured shift was compared for In. No measured shift was compared for Lu.", "limits": "There is no silicon channel, gate metal or fixed charge, and the layer was put at the interface by hand. The potentials have no explicit long-range electrostatics. PET-MAD's energies favour large dipoles more than r²SCAN's do, so it probably exaggerates differences between layers. The slab's free faces can set its gap. The melt's height is fixed by an assumed volume for each oxide, which the added thickness mostly repeats.", "note": "This is one small glass. Its step scatters from glass to glass by 0.6 to 1.2 V, depending on the layer, so only the mean of many is a prediction. A state's shares are as the DFT code divides it among the atoms, and another division would give other shares.", "zero_of_the_shifts": "The blank only adds HfO₂ to HfO₂, which should shift nothing, yet its vacuum step lies 0.26 ± 0.05 V from that of the stack with no layer, for an unknown cause. So the zero of these shifts is unsure by about that much, and those from the blank were mostly more negative than the measured ones. This layer's mean shift is negative from the blank and positive from the stack with no layer, so the calculation doesn't show which way it moves a threshold.", "threshold_shift_of_all_cells_V": {"mean": -0.205, "standard_error": 0.072, "cells": 127, "mean_from_the_stack_with_no_layer": 0.057}, "r2SCAN": {"vacuum_step_hafnia_less_silica_eV": -1.029, "slab_gap_eV": 2.998, "highest_filled_state_shares": {"Si": 0.0, "O": 0.94, "Hf": 0.05, "Lu": 0.0, "In": 0.01}, "lowest_empty_state_shares": {"Si": 0.03, "O": 0.54, "Hf": 0.04, "Lu": 0.02, "In": 0.37}, "threshold_shift_V": -0.993, "largest_force_left_eV_per_angstrom": 0.41, "dopants": {"In": {"effective_coordination_number": 4.73, "oxygen_bond_angstrom": 2.131, "share_of_its_oxygens_on_Si": 0.36, "share_of_its_oxygens_on_Hf": 0.64}, "Lu": {"effective_coordination_number": 4.96, "oxygen_bond_angstrom": 2.166, "share_of_its_oxygens_on_Si": 0.36, "share_of_its_oxygens_on_Hf": 0.73}}, "Si_O_Si_bridges": 41, "oxygens_on_one_Si": 14, "O_O_bonds": 0}, "structure_from_the_learned_potentials": {"cell_angstrom": [10.5, 10.5, 29.0], "elements": "Si O Si O Si O Si Si O O O Si O Si O O O Si O O O O Si O Si O O O O Si O O O O O O Si Si Si Si Si O O O O O Si O O O O O O O O O Si O O O Si Si O O O Si O Si O O Si Si O O Hf Hf O O Hf O Hf O O O O Hf Hf O Hf O Hf O O Hf O O O O O Hf O Hf O O O O Hf O O O O Hf O O Hf O O Hf Hf O O Hf O Hf Hf O Hf O O O Hf O O O Hf O O O O O O Hf Hf O O Lu In In O Lu O In O O O O O O In In O O O In", "tags": "01010000111111011111110110011001001011101000011110000010000101001101001012122112212112211222111221112121111122121111221112221212122122122212122211111111111111111111", "positions_angstrom": [[3.743, 9.258, 7.42], [3.631, 1.487, 10.964], [0.996, 9.025, 6.578], [10.442, 10.474, 14.835], [5.669, 6.847, 7.586], [3.729, 0.395, 7.634], [1.188, 6.043, 6.259], [9.689, 3.949, 6.028], [7.274, 6.813, 14.064], [2.264, 6.451, 12.571], [1.32, 2.556, 10.514], [8.706, 1.223, 9.465], [1.362, 7.978, 10.601], [10.442, 3.278, 10.91], [6.398, 7.084, 9.011], [5.414, 6.044, 12.386], [3.712, 10.422, 13.723], [5.612, 6.812, 13.799], [0.108, 4.698, 10.161], [8.332, 0.069, 10.59], [6.794, 3.937, 12.937], [8.557, 8.918, 13.188], [3.985, 4.706, 6.38], [4.312, 1.216, 20.09], [8.421, 3.311, 16.557], [5.349, 4.508, 5.455], [6.988, 3.467, 7.288], [9.125, 2.491, 10.397], [1.762, 4.962, 15.24], [10.188, 5.199, 8.693], [9.614, 4.097, 7.655], [1.271, 0.923, 12.474], [8.946, 6.193, 8.978], [3.477, 3.138, 6.619], [10.238, 3.568, 12.516], [4.702, 2.614, 8.701], [6.029, 4.676, 11.737], [8.42, 7.354, 12.891], [4.836, 2.406, 10.355], [4.295, 1.884, 7.316], [7.088, 0.592, 11.636], [2.595, 9.152, 6.271], [4.532, 5.652, 7.631], [8.241, 4.316, 5.322], [0.747, 9.041, 8.189], [6.259, 1.801, 10.911], [2.154, 7.954, 12.049], [7.982, 7.195, 11.311], [9.661, 6.455, 13.353], [8.18, 1.117, 6.284], [0.695, 7.567, 5.912], [9.844, 1.242, 8.294], [0.072, 10.287, 6.09], [0.232, 5.026, 5.442], [1.709, 0.008, 10.036], [2.716, 5.594, 5.855], [6.854, 4.629, 6.137], [5.634, 1.477, 6.504], [7.288, 1.22, 8.695], [4.787, 3.86, 11.07], [9.772, 1.103, 6.642], [4.608, 9.474, 12.792], [5.046, 8.304, 7.083], [3.22, 8.6, 8.813], [7.038, 4.988, 10.483], [7.609, 6.401, 9.919], [6.85, 6.189, 6.647], [1.772, 9.014, 9.438], [0.929, 5.877, 7.87], [10.278, 2.436, 5.844], [2.03, 1.202, 11.07], [7.044, 1.832, 7.199], [1.56, 3.055, 17.966], [3.21, 3.002, 21.665], [0.45, 1.267, 18.341], [1.961, 6.494, 23.251], [6.064, 4.749, 23.675], [9.644, 4.682, 20.028], [2.954, 10.001, 19.519], [0.815, 4.745, 23.678], [1.962, 2.996, 23.251], [1.844, 4.795, 19.841], [8.46, 2.996, 21.666], [6.936, 9.667, 18.013], [7.032, 8.128, 19.936], [9.873, 8.244, 22.147], [7.212, 2.997, 23.252], [8.516, 4.677, 15.71], [8.171, 3.017, 19.583], [0.817, 8.245, 23.672], [4.624, 8.248, 22.147], [5.739, 9.998, 21.862], [4.402, 2.51, 17.91], [0.452, 4.783, 18.452], [7.115, 4.723, 19.647], [0.817, 1.247, 23.674], [8.458, 6.5, 21.665], [8.079, 1.064, 12.859], [2.397, 8.32, 15.707], [2.003, 10.053, 14.756], [3.258, 4.75, 23.623], [2.935, 6.538, 19.546], [0.487, 6.493, 21.862], [1.844, 1.27, 19.79], [4.34, 8.238, 20.061], [9.55, 8.328, 19.804], [5.613, 8.242, 18.485], [9.507, 6.233, 18.0], [0.489, 2.997, 21.861], [3.208, 9.996, 21.664], [4.781, 6.244, 15.032], [9.874, 4.745, 22.148], [6.668, 0.71, 16.043], [1.598, 6.374, 17.768], [8.254, 9.985, 19.503], [4.182, 6.834, 17.898], [8.509, 1.25, 23.623], [1.96, 9.995, 23.248], [3.031, 6.425, 16.068], [9.321, 0.149, 17.846], [9.286, 8.401, 16.409], [9.874, 1.247, 22.148], [6.066, 1.247, 23.677], [7.21, 6.498, 23.25], [3.175, 2.889, 19.551], [3.259, 8.247, 23.622], [8.179, 6.479, 19.552], [3.258, 1.249, 23.616], [9.505, 3.165, 17.85], [8.506, 4.748, 23.62], [4.624, 4.748, 22.148], [8.83, 2.221, 15.436], [8.509, 8.247, 23.623], [8.458, 9.998, 21.666], [5.82, 0.992, 17.761], [5.738, 2.997, 21.863], [3.209, 6.497, 21.665], [6.067, 8.25, 23.674], [4.404, 9.942, 18.044], [0.485, 9.996, 21.862], [7.078, 1.321, 19.415], [4.626, 1.247, 22.146], [7.212, 9.997, 23.252], [5.738, 6.499, 21.86], [3.594, 8.694, 11.769], [5.508, 4.739, 18.027], [8.586, 10.392, 15.836], [10.063, 10.218, 12.796], [5.908, 10.07, 11.998], [0.823, 5.297, 13.397], [9.648, 1.356, 19.994], [8.298, 6.668, 16.129], [7.058, 3.157, 17.457], [1.28, 8.855, 13.095], [5.291, 8.37, 13.737], [4.367, 4.697, 19.877], [3.805, 4.646, 16.801], [1.416, 10.058, 17.999], [0.316, 8.226, 17.99], [2.79, 3.083, 16.151], [1.856, 8.206, 19.645], [2.21, 1.258, 15.801], [6.837, 6.624, 17.754], [8.423, 2.99, 13.536]]}, "structure_after_r2SCAN": {"cell_angstrom": [10.5, 10.5, 29.0], "elements": "Si O Si O Si O Si Si O O O Si O Si O O O Si O O O O Si O Si O O O O Si O O O O O O Si Si Si Si Si O O O O O Si O O O O O O O O O Si O O O Si Si O O O Si O Si O O Si Si O O Hf Hf O O Hf O Hf O O O O Hf Hf O Hf O Hf O O Hf O O O O O Hf O Hf O O O O Hf O O O O Hf O O Hf O O Hf Hf O O Hf O Hf Hf O Hf O O O Hf O O O Hf O O O O O O Hf Hf O O Lu In In O Lu O In O O O O O O In In O O O In", "tags": "01010000111111011111110110011001001011101000011110000010000101001101001012122112212112211222111221112121111122121111221112221212122122122212122211111111111111111111", "positions_angstrom": [[3.743, 9.258, 7.42], [3.626, 1.453, 10.946], [0.996, 9.025, 6.578], [10.584, 10.166, 14.795], [5.669, 6.847, 7.586], [3.729, 0.395, 7.634], [1.188, 6.043, 6.259], [9.689, 3.949, 6.028], [7.378, 6.741, 13.919], [2.374, 6.384, 12.52], [1.334, 2.524, 10.384], [8.702, 1.182, 9.452], [1.416, 7.904, 10.577], [10.466, 3.229, 10.842], [6.398, 7.084, 9.011], [5.508, 6.058, 12.192], [3.717, 10.261, 13.85], [5.73, 6.704, 13.654], [0.116, 4.674, 10.143], [8.309, -0.018, 10.515], [6.837, 3.91, 12.847], [8.676, 8.874, 13.139], [3.985, 4.706, 6.38], [4.653, 0.84, 19.724], [8.696, 2.921, 16.269], [5.349, 4.508, 5.455], [6.988, 3.467, 7.288], [9.127, 2.442, 10.388], [1.96, 4.601, 15.025], [10.188, 5.199, 8.693], [9.614, 4.097, 7.655], [1.26, 0.98, 12.411], [8.946, 6.193, 8.978], [3.477, 3.138, 6.619], [10.288, 3.516, 12.437], [4.702, 2.614, 8.701], [6.073, 4.629, 11.641], [8.532, 7.312, 12.816], [4.842, 2.355, 10.344], [4.295, 1.884, 7.316], [7.102, 0.504, 11.605], [2.595, 9.152, 6.271], [4.532, 5.652, 7.631], [8.241, 4.316, 5.322], [0.747, 9.041, 8.189], [6.239, 1.702, 10.897], [2.247, 7.889, 12.002], [8.05, 7.16, 11.264], [9.756, 6.398, 13.324], [8.18, 1.117, 6.284], [0.695, 7.567, 5.912], [9.844, 1.242, 8.294], [0.072, 10.287, 6.09], [0.232, 5.026, 5.442], [1.688, -0.045, 10.047], [2.716, 5.594, 5.855], [6.854, 4.629, 6.137], [5.634, 1.477, 6.504], [7.288, 1.22, 8.695], [4.802, 3.806, 11.052], [9.772, 1.103, 6.642], [4.643, 9.39, 12.856], [5.046, 8.304, 7.083], [3.22, 8.6, 8.813], [7.073, 4.932, 10.382], [7.613, 6.38, 9.889], [6.85, 6.189, 6.647], [1.771, 8.976, 9.433], [0.929, 5.877, 7.87], [10.278, 2.436, 5.844], [2.025, 1.19, 11.014], [7.044, 1.832, 7.199], [1.878, 2.765, 17.725], [3.559, 2.619, 21.313], [0.875, 0.846, 17.736], [2.31, 6.111, 22.9], [6.413, 4.365, 23.324], [9.958, 4.316, 19.71], [3.278, 9.579, 19.165], [1.164, 4.362, 23.326], [2.311, 2.613, 22.9], [2.168, 4.438, 19.585], [8.808, 2.612, 21.314], [7.276, 9.312, 17.683], [7.359, 7.724, 19.586], [10.222, 7.861, 21.796], [7.56, 2.613, 22.9], [8.737, 4.284, 15.355], [8.521, 2.591, 19.258], [1.166, 7.862, 23.32], [4.973, 7.865, 21.795], [6.088, 9.615, 21.51], [4.626, 2.104, 17.53], [0.77, 4.405, 18.19], [7.454, 4.33, 19.302], [1.166, 0.863, 23.323], [8.807, 6.116, 21.313], [8.148, 0.993, 12.752], [2.4, 7.799, 15.478], [2.036, 9.667, 14.874], [3.607, 4.366, 23.272], [3.253, 6.17, 19.242], [0.836, 6.11, 21.51], [2.176, 0.814, 19.275], [4.688, 7.852, 19.715], [9.888, 7.95, 19.433], [5.963, 7.861, 18.138], [9.8, 5.817, 17.63], [0.838, 2.613, 21.51], [3.557, 9.612, 21.312], [4.995, 5.932, 14.82], [10.223, 4.361, 21.797], [6.785, 0.348, 15.743], [1.894, 5.989, 17.528], [8.625, 9.65, 19.165], [4.476, 6.468, 17.574], [8.858, 0.867, 23.271], [2.309, 9.612, 22.897], [3.269, 6.044, 15.839], [9.643, -0.18, 17.509], [9.501, 8.034, 16.133], [10.223, 0.864, 21.796], [6.415, 0.863, 23.325], [7.559, 6.114, 22.899], [3.467, 2.512, 19.215], [3.608, 7.863, 23.27], [8.487, 6.076, 19.215], [3.607, 0.865, 23.265], [9.82, 2.832, 17.495], [8.854, 4.364, 23.268], [4.973, 4.364, 21.796], [9.019, 1.832, 15.154], [8.858, 7.864, 23.272], [8.807, 9.615, 21.314], [6.059, 0.634, 17.51], [6.087, 2.614, 21.511], [3.558, 6.114, 21.313], [6.416, 7.866, 23.323], [4.706, 9.535, 17.692], [0.834, 9.612, 21.51], [7.392, 0.937, 19.112], [4.975, 0.863, 21.794], [7.561, 9.614, 22.901], [6.086, 6.115, 21.509], [3.675, 8.655, 11.758], [5.83, 4.37, 17.7], [8.662, 9.981, 15.623], [10.17, 10.218, 12.767], [5.942, 10.002, 12.077], [0.926, 5.188, 13.297], [9.977, 0.986, 19.641], [8.58, 6.291, 15.798], [7.342, 2.771, 17.166], [1.382, 8.806, 13.031], [5.3, 8.234, 13.768], [4.696, 4.301, 19.526], [4.077, 4.258, 16.51], [1.76, 9.55, 17.46], [0.59, 7.792, 17.612], [3.007, 2.739, 15.858], [2.185, 7.848, 19.344], [2.041, 1.005, 15.897], [7.126, 6.226, 17.403], [8.467, 2.917, 13.425]]}, "run_times": ["melt and quench of 2 cells with the learned potential PET-MAD, 64 runs (164 atoms): 2,206 to 5,253 s each on 4 vCPUs (AMD EPYC, Intel Xeon).", "r²SCAN relaxation, 128 runs (164 atoms): 121 to 874 s each on 16 vCPUs (AMD EPYC, Intel Xeon).", "HSE06 single point, 4 runs (164 atoms): 380 to 559 s each on 16 vCPUs (AMD EPYC)."]}